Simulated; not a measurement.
{"material": "amorphous Si₂₂Te₇₈", "family": "selector and phase-change alloys", "design": {"base": "Te", "second": "Si", "second_percent": 22, "third": null, "third_percent": 0, "fourth": null, "fourth_percent": 0}, "nominal_atomic_percent": {"Si": 22.0, "Te": 78.0}, "method": "One cell of this glass, which learned potentials quenched from the melt and DFT then relaxed. One cell's values scatter about the glass's. The melts were cooled under a load, which was chosen to bring six trial glasses near their measured densities. So fast a quench leaves more disorder than a real glass has, and the composition may really crystallise or unmix. VASP then calculated the cells in r²SCAN+rVV10 at one k-point, without spin. A cell counts as relaxed if no force is over 0.15 eV/Å. A learned potential proposes how the ions follow a strain or a field, and directions in which it slides are pinned. That can leave one cell's modulus a fifth too high. The moduli are Voigt's averages, an upper bound. Neighbours are counted within 0.4 Å of the sum of their covalent radii but not across four-membered rings, and their means are over the atoms. The mean bond length averages each kind of bond's median. The formation energy is from the elements' crystals and molecules, whose runs had their own cutoff and k-meshes, with no correction. The electrons' responses are plain r²SCAN's. The spectrum is of independent electrons on a finer mesh, with the empty bands raised by HSE06's shift. Tauc's line is fitted where α is 100,000 to 400,000 per cm. The index is at 1550 nm, from that spectrum alone. The index leaves out the defects' absorption, below the Tauc gap or under 0.25 eV in r²SCAN. A nearly gapless cell's index can be a fifth from the others'.", "check_against_measurements": {"summary": "Against measurements on chalcogenide films and glasses, this method's mean error, and its root-mean-square error in a change, were: density 3% low and 4% (32 cases, and 1 with no value); Young's modulus 14% low and 20% (32 cases); index 7% high and 11% (18 cases); dielectric constant κ 4% high and 24% (8 cases, and 2 with no value); Tauc gap 22% low and 29% (27 cases). Over amorphous materials of all sorts, they were 1% high and 2% for 50 bond lengths, and 1% high and 13% for 53 coordination numbers. Between like materials the Tauc gap did no better than predicting no change. There were too few cases to judge dielectric constant κ. No formation energy or thermal conductivity was compared.", "properties": {"density": {"bar": "met", "least_change_taken_as_resolved": "10%"}, "Young's modulus": {"bar": "missed, with an error in a change of 20%, against a bar of 13% and 44% for predicting no change", "least_change_taken_as_resolved": "22%"}, "refractive index": {"bar": "missed, with an error in a change of 11%, against a bar of 3.5% and 22% for predicting no change", "least_change_taken_as_resolved": "13%"}, "mean bond length": {"bar": "missed, with an error in a change of 2.7% among films, against a bar of 2% and 22% for predicting no change", "least_change_taken_as_resolved": "4%"}, "mean coordination number": {"bar": "missed, with an error in a change of 13% (15% among films), against a bar of 10% and 69% for predicting no change", "least_change_taken_as_resolved": "17%"}}, "failed": {"Tauc gap, between like materials": "an error in a change of 29%, against a bar of 9% and 24% for predicting no change"}}, "atoms_in_the_cell": {"Si": 22, "Te": 78}, "density_g_per_cm3": 4.876, "youngs_modulus_gpa": 15.594, "mean_coordination": 2.5, "mean_bond_length_angstrom": 2.626, "formation_energy_ev_per_atom": 0.047, "refractive_index": 3.612, "tauc_gap_ev": 0.758, "bulk_modulus_gpa": 12.626, "shear_modulus_gpa": 6.025, "hse06_gap_between_levels_at_gamma_ev": 0.284, "failures": ["It gave no response to a field. Its gap in r²SCAN is under 0.25 eV, which is too narrow for a finite field."], "structure_from_the_learned_potential": {"cubic_cell_side_angstrom": 15.229, "positions_angstrom": {"Si": [[11.512, 12.382, 1.332], [10.49, 7.507, 2.788], [4.418, 4.422, 4.93], [13.285, 0.903, 12.765], [1.522, 5.603, 3.892], [1.888, 7.996, 10.402], [13.757, 2.002, 9.661], [10.006, 1.6, 4.088], [10.47, 10.276, 1.502], [3.039, 2.534, 5.211], [7.994, 9.49, 9.31], [5.31, 0.809, 10.9], [10.119, 4.162, 1.432], [2.037, 8.262, 12.741], [13.978, 10.816, 7.141], [8.48, 12.35, 14.339], [13.997, 7.533, 12.329], [5.112, 11.508, 0.694], [5.419, 0.742, 7.324], [11.824, 4.361, 3.002], [11.438, 1.803, 9.713], [5.29, 7.492, 11.071]], "Te": [[6.38, 1.294, 5.1], [3.792, 14.062, 13.41], [8.401, 10.722, 7.188], [9.456, 10.161, 11.221], [15.094, 14.029, 15.18], [4.433, 7.863, 13.488], [3.417, 2.511, 11.239], [14.91, 6.851, 9.98], [3.605, 0.4, 3.986], [1.236, 10.58, 13.447], [5.072, 4.693, 2.505], [0.787, 3.248, 4.321], [2.168, 10.157, 9.094], [8.558, 2.318, 2.12], [3.535, 6.218, 9.816], [6.333, 7.314, 6.557], [11.635, 6.705, 12.464], [8.514, 13.173, 8.362], [12.229, 5.299, 8.409], [2.975, 6.316, 5.824], [1.891, 1.669, 0.098], [5.35, 13.406, 7.527], [14.303, 3.039, 11.896], [14.668, 7.07, 6.753], [14.714, 14.966, 9.342], [6.92, 13.267, 0.921], [4.516, 11.332, 13.453], [7.393, 6.094, 11.186], [2.663, 5.802, 1.628], [11.048, 5.998, 4.74], [7.952, 12.612, 11.907], [9.71, 2.827, 6.295], [12.088, 12.434, 6.713], [14.801, 11.007, 9.518], [9.507, 9.628, 3.735], [12.563, 8.83, 6.6], [11.297, 13.036, 9.282], [10.252, 3.987, 9.907], [8.83, 6.331, 1.252], [13.182, 1.069, 0.052], [14.147, 3.315, 7.599], [14.733, 14.147, 12.166], [12.265, 8.499, 1.242], [9.485, 14.364, 4.342], [11.68, 3.746, 14.694], [4.188, 8.669, 3.347], [13.719, 9.903, 13.035], [8.526, 7.193, 8.372], [3.972, 15.224, 0.809], [5.579, 9.769, 9.983], [3.071, 1.709, 7.63], [6.241, 9.411, 1.563], [2.193, 9.524, 1.474], [3.734, 3.296, 13.844], [13.674, 5.194, 1.509], [11.341, 7.949, 10.0], [4.126, 13.953, 10.103], [14.741, 7.058, 3.706], [8.421, 2.686, 12.915], [0.461, 10.946, 5.316], [6.962, 1.561, 9.148], [12.016, 13.503, 3.488], [10.521, 13.791, 14.765], [0.585, 6.459, 13.753], [6.638, 4.751, 13.604], [12.456, 2.007, 3.588], [15.105, 15.0, 5.762], [2.938, 12.172, 1.81], [8.871, 9.889, 14.797], [4.452, 10.531, 5.421], [6.552, 0.517, 13.1], [0.841, 15.029, 3.182], [10.794, 0.572, 7.609], [6.57, 4.488, 6.175], [6.106, 12.526, 4.548], [10.913, 0.507, 11.823], [1.678, 13.076, 6.54], [13.95, 11.735, 1.106]]}}, "structure_relaxed_by_dft": {"cubic_cell_side_angstrom": 15.326, "positions_angstrom": {"Si": [[11.493, 12.406, 1.354], [10.508, 7.459, 2.787], [4.516, 4.48, 5.008], [13.389, 0.822, 12.87], [1.628, 5.666, 3.944], [1.917, 8.053, 10.473], [13.863, 2.194, 9.898], [10.057, 1.499, 4.212], [10.443, 10.289, 1.518], [3.131, 2.588, 5.254], [8.053, 9.603, 9.239], [5.333, 0.827, 11.011], [10.074, 4.058, 1.517], [2.111, 8.338, 12.819], [14.076, 10.864, 7.185], [8.487, 12.415, 14.419], [14.167, 7.691, 12.434], [5.114, 11.571, 0.671], [5.412, 0.765, 7.414], [11.84, 4.273, 3.012], [11.568, 1.934, 9.876], [5.361, 7.574, 11.151]], "Te": [[6.433, 1.374, 5.224], [3.875, 14.167, 13.495], [8.307, 10.934, 7.143], [9.547, 10.263, 11.178], [15.124, 13.906, 15.185], [4.515, 7.989, 13.554], [3.363, 2.427, 11.332], [15.009, 6.969, 10.095], [3.753, 0.481, 3.973], [1.378, 10.704, 13.554], [5.173, 4.709, 2.577], [0.838, 3.333, 4.434], [2.176, 10.239, 9.182], [8.553, 2.214, 2.272], [3.6, 6.286, 9.892], [6.597, 7.415, 6.433], [11.782, 6.884, 12.567], [8.306, 13.338, 8.446], [12.216, 5.386, 8.364], [3.087, 6.406, 5.87], [1.909, 1.626, 0.041], [5.321, 13.514, 7.601], [14.442, 3.032, 12.198], [14.721, 7.066, 6.57], [14.697, 15.218, 9.405], [6.92, 13.348, 0.902], [4.579, 11.425, 13.496], [7.487, 6.226, 11.308], [2.776, 5.817, 1.679], [11.166, 5.969, 4.735], [8.035, 12.708, 11.948], [9.782, 2.698, 6.469], [12.131, 12.462, 6.837], [14.908, 11.099, 9.546], [9.426, 9.549, 3.715], [12.647, 8.892, 6.576], [11.168, 12.973, 9.358], [10.32, 4.092, 10.028], [8.876, 6.255, 1.245], [13.347, 0.812, 0.077], [14.335, 3.549, 7.874], [14.84, 14.224, 12.117], [12.271, 8.55, 1.286], [9.508, 14.376, 4.495], [11.65, 3.612, 14.864], [4.131, 8.733, 3.301], [13.931, 10.069, 13.115], [8.688, 7.305, 8.336], [4.043, 15.325, 0.832], [5.651, 9.824, 10.011], [3.06, 1.713, 7.661], [6.211, 9.441, 1.561], [2.175, 9.611, 1.251], [3.601, 3.29, 13.916], [13.499, 5.047, 1.262], [11.445, 8.051, 10.081], [4.141, 14.075, 10.196], [14.982, 7.193, 3.716], [8.48, 2.712, 12.948], [0.477, 11.03, 5.377], [6.975, 1.568, 9.241], [11.985, 13.5, 3.522], [10.549, 13.822, 14.865], [0.616, 6.633, 13.938], [6.764, 4.809, 13.658], [12.489, 1.926, 3.652], [15.16, 15.047, 5.548], [2.934, 12.218, 1.791], [8.851, 9.946, 14.866], [4.482, 10.586, 5.389], [6.6, 0.508, 13.204], [1.018, 15.179, 3.088], [11.186, 0.631, 7.71], [6.689, 4.556, 6.226], [6.091, 12.591, 4.496], [11.019, 0.513, 11.886], [1.632, 13.229, 6.533], [13.961, 11.777, 1.287]]}}, "run_times": ["melt and quench on a learned NEP in LAMMPS, and an anneal on PET-MAD-S 1.6, 6 runs (100 atoms): 1,125 to 1,236 s each on 4 vCPUs (AMD EPYC).", "r²SCAN+rVV10 relaxation in VASP, 6 runs (100 atoms): 647 to 5,324 s each on 16 vCPUs (AMD EPYC, Intel Xeon).", "a step, with no result, 4 runs: 85 to 168 s each on 16 vCPUs (AMD EPYC, Intel Xeon).", "r²SCAN+rVV10 elastic constants in VASP, 6 runs (100 atoms): 812 to 1,388 s each on 16 vCPUs (AMD EPYC, Intel Xeon).", "HSE06 levels in VASP, 4 runs (100 atoms): 174 to 285 s each on 16 vCPUs (AMD EPYC, Intel Xeon).", "r²SCAN optical spectrum in VASP, 4 runs (100 atoms): 459 to 987 s each on 16 vCPUs (AMD EPYC, Intel Xeon)."]}